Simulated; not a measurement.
{"formula": "BaZnSn2", "space_group": "Cmcm", "property": "surface energy and work function", "of": {"face": "(0 1 0)", "terminations": ["Zn, with 2 Sn at 1.38 Å beneath it as cut", "Ba, with Sn at 1.26 Å beneath it as cut"]}, "method": {"name": "r²SCAN on a slab", "program": "dft", "known_error": "In our r²SCAN tests, work functions were 0.2 eV too low on average and up to 0.7 (37 faces of 16 crystals), and five elements' mean surface energies within 21% of measurement; compounds' are untested."}, "notes": ["The surface stress is rough: in our test on one face of a metal, it went from 0.8 to 1.9 N/m with the mesh and the thickness.", "The cut breaks 16.6 Ba–Sn (3.65 to 3.78 Å), 16.6 Ba–Zn (3.75 Å) and 4.2 Zn–Sn (2.66 Å) bonds per nm², for the two new faces together.", "The slab's two sides differ, so its energy and stress are their means, and any pair of numbers is in the order of the terminations.", "The slab is bare and stoichiometric. A learned potential (PET-OMat) chose its cut and starting positions, from which r²SCAN relaxed it, with its middle held. A reconstruction may have been missed, and no other thickness was tried.", "The values leave out spin–orbit coupling."], "values": {"mean_surface_energy_J_per_m2": 0.71, "work_function_eV": [3.95, 1.78], "mean_tensile_surface_stress_averaged_over_directions_N_per_m": 0.0, "outer_atoms_move_out_from_slab_middle_A": [{"Zn": -0.23}, {"Ba": -0.33}]}, "structure": {"cell": {"a": 5.058, "b": 19.381, "c": 4.759}, "sites": [["Ba", "4c", 0, 0.1061, 0.25], ["Zn", "4c", 0, 0.3213, 0.25], ["Sn", "4c", 0, 0.4587, 0.25], ["Sn", "4c", 0, 0.751, 0.25]], "relaxed_in": "r²SCAN", "starting_structure": "a calculated one from the Alexandria database", "slab": {"atoms": 16, "thickness_A": 19.4, "surface_cell": {"a": 4.76, "b": 5.06, "gamma": 90.0}}}, "ground_state": {"method": "r²SCAN", "program": "dft", "energy_above_hull_meV_per_atom": 15, "magnetic_order": "none"}, "notes_on_the_results": {"notes": ["Another cut of this face gives 0.83 J/m², as the mean of its two sides."]}, "run_times": {"this_property": ["The learned potential PET-OMat, first guess at the structure, which DFT may not use (8 atoms): 9 s on 4 vCPUs (AMD EPYC).", "The learned potential PET-OMat, screening and relaxations of candidate slabs, 4 runs (at most 112 atoms): from 28 s (1 face) to 3.5 min (13 faces) on 16 vCPUs, summing to 5.5 min.", "r²SCAN relaxation in a fixed cell, 4 runs (cell with vacuum): from 39 s (16 atoms, 64 k-points, 5 steps) to 1.9 min (24 atoms, 32 k-points, 7 steps) on 16 vCPUs (Intel Xeon), summing to 5.6 min.", "r²SCAN single point, 8 runs: from 16 s (8 atoms, 1,008 k-points) to 2.4 min (32 atoms, 72 k-points, cell with vacuum) on 16 vCPUs, summing to 9.8 min.", "Together these used 5.6 vCPU-hours.", "These runs were for 4 cuts of its faces together."]}}